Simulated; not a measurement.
{"formula": "HoMnSi", "space_group": "Pnma", "property": "surface energy and work function", "of": {"face": "(1 0 0)", "termination": "Ho, with Mn at 0.88 Å beneath it as cut"}, "method": {"name": "r²SCAN on a slab", "program": "our DFT code", "known_error": "In our r²SCAN tests on four faces of Fe and Ni, work functions were 0.25 to 1.0 eV too low, and Fe's mean surface energy matched measurement; other magnets' are untested."}, "notes": ["The slab was started in the crystal's magnetic order, and no other was tried at the face.", "The surface stress is rough: in our test on one face of a metal, it went from 0.8 to 1.9 N/m with the mesh and the thickness.", "The moments are sizes, for each element's outermost atoms, however deep those lie. Each is within a sphere whose radius is about 0.4 of its atom's shortest bond, so a change in that bond at the face changes the value by that alone.", "The cut breaks 18.5 Ho–Mn (3.08 to 3.24 Å), 12.3 Ho–Ho (3.57 to 3.62 Å), 12.3 Ho–Si (2.95 Å), 6.2 Mn–Mn (3.04 Å) and 6.2 Mn–Si (2.57 Å) bonds per nm², for the two new faces together.", "The slab is bare and stoichiometric. A learned potential (PET-OMat) chose its cut and starting positions, from which r²SCAN relaxed it. A reconstruction may have been missed, and no other thickness was tried.", "The remaining notes are on the crystal's structure and ground state.", "Ho is calculated as trivalent, with its 4f electrons held in the core, so their moment and levels are left out. Its PAW file is pslibrary's, regenerated with an added f projector that was set by agreement with VASP.", "r²SCAN can give a metal moments that are too large, or that the real one lacks, and can choose the wrong order.", "r²SCAN's large moments on Mn made several metals' volumes over 5% too large in our tests."], "caution": "The crystal's structure or ground state is in some doubt; see the notes after the results.", "structure": {"cell": {"a": 6.927, "b": 4.102, "c": 7.91}, "sites": [["Ho", "4c", 0.0179, 0.25, 0.1842], ["Mn", "4c", 0.1455, 0.25, 0.5628], ["Si", "4c", 0.2786, 0.25, 0.8857]], "relaxed_in": "r²SCAN", "starting_structure": "a calculated one from the Materials Project", "slab": {"atoms": 24, "thickness_A": 13.9, "surface_cell": {"a": 4.1, "b": 7.91, "gamma": 90.0}}}, "values": {"surface_energy_J_per_m2": 1.67, "work_function_eV": 2.42, "tensile_surface_stress_averaged_over_directions_N_per_m": 0.8, "outer_atoms_move_out_from_slab_middle_A": {"Ho": -0.18}, "moment_within_spheres_of_topmost_atoms_μB": {"Mn": 3.91}, "their_moment_within_spheres_in_the_crystal_μB": {"Mn": 3.59}}, "ground_state": {"method": "r²SCAN", "program": "our DFT code", "energy_above_hull_meV_per_atom": 0, "magnetic_order_without_4f_moments": "antiferromagnetic"}, "notes_on_the_results": {"notes": ["Another cut of this face gives 1.76 J/m².", "The remaining notes are on the crystal's structure and ground state.", "Learned potentials relaxed some other structures of this formula and put them higher, and DFT didn't calculate them, so one may still be lower."]}, "run_times": {"this_property": ["The learned potential PET-OMat, first guess at the structure, which DFT may not use (12 atoms): 11 s on 4 vCPUs (AMD EPYC).", "The learned potential PET-OMat, screening and relaxations of candidate slabs, 3 runs (at most 96 atoms): from 46 s (1 face) to 4.3 min (13 faces) on 16 vCPUs (AMD EPYC), summing to 5.9 min.", "Our DFT code, r²SCAN relaxation in a fixed cell, 4 runs (24 atoms, spin-polarised, cell with vacuum): from 96 s (36 k-points, 6 steps) to 2.6 min (45 k-points, 6 steps) on 16 vCPUs (AMD EPYC), summing to 7.8 min.", "Our DFT code, r²SCAN single point, 7 runs (spin-polarised): from 79 s (12 atoms, 1,008 k-points) to 4.4 min (24 atoms, 98 k-points, cell with vacuum) on 16 vCPUs (AMD EPYC), summing to 19 min.", "Together these used 8.8 vCPU-hours.", "These runs were for 4 cuts of its faces together."]}}